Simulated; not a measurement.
{"formula": "Y2AmF8", "space_group": "C2/m", "property": "effective masses", "method": {"name": "r²SCAN without spin–orbit coupling or phonons, as the bare bands' conductivity masses, averaged over each edge's carriers at 300 K", "program": "The DFT code and BoltzTraP2 26.3.1"}, "notes": ["A carrier's mass is the harmonic mean over directions.", "The distance to the next band is the least at one k-point, among the states within 0.1 eV of the edge.", "A density-of-states mass is that of one band with both spins which would hold as many carriers.", "The moments are held in their order, which a real crystal may have lost at 300 K. Another order, even of nearly the same energy, can halve or double a heavy mass.", "Values are capped at 50 mₑ. A heavier mass is only rough, and the interpolation's noise can make it far too light.", "In reality an actinide's 5f bands are much changed by spin–orbit coupling and by correlation, which are left out, so the figures for any edge that is made of them are only a rough guide.", "Coordinates of k are in the reciprocal axes of the conventional cell.", "The remaining notes are on the crystal's structure and ground state.", "Nearly all the compounds of Am from which the hull is built are copies of like elements' compounds, so a missing competing phase is likelier than usual.", "In our tests against measurement, r²SCAN bound trivalent americium too weakly, by about 0.8 eV for each Am atom, and tetravalent by 0.4. So it can make americium divalent where it really isn't.", "r²SCAN puts the filled 5f levels of americium too high and the empty ones too low, so the real gap may be much wider than r²SCAN's, as it was by 1.5 to 2 eV in our tests of three dioxides.", "With spin–orbit coupling a gap in r²SCAN is usually too narrow, so it needn't be nearer the real one than the gap without.", "r²SCAN can choose the wrong magnetic order, or give one to a crystal that really has none."], "caution": "Some of these results are doubtful; see the notes after them.", "values": {"electron_mass_mₑ": 0.64, "electron_masses_by_direction_mₑ": {"at 4° from the normal to the ab plane": 0.59, "at 4° from a": 0.65, "along b": 0.68}, "electron_density_of_states_mass_mₑ": 0.39, "effective_density_of_conduction_states_at_300_K_per_cm3": 6.1e+18, "conduction_bottom_at": "Γ", "distance_to_the_next_conduction_band_of_its_spin_eV": 0.78, "distance_to_the_conduction_bottom_of_the_other_spin_eV": 0.26, "hole_mass_mₑ": "over 50", "hole_masses_by_direction_mₑ": {"at 2° from c": "over 50", "at 2° from the normal to the bc plane": "over 50", "along b": "over 50"}, "hole_density_of_states_mass_mₑ": 41, "effective_density_of_valence_states_at_300_K_per_cm3": 6.6e+21, "valence_top_at": "zone-boundary point k = (0.5, 0.5, −0.5)", "distance_to_the_next_valence_band_of_its_spin_eV": 0.0, "distance_to_the_valence_top_of_the_other_spin_eV": "over 3"}, "structure": {"cell": {"a": 6.919, "b": 10.32, "c": 4.217, "beta": 101.33}, "sites": [["Y", "4g", 0, 0.3225, 0], ["Am", "2c", 0, 0, 0.5], ["F", "4h", 0, 0.2512, 0.5], ["F", "4i", 0.3831, 0, 0.7108], ["F", "8j", 0.1884, 0.1366, 0.0707]], "relaxed_in": "r²SCAN", "starting_structure": "a guess, made by putting other elements into another crystal's structure, with its cell estimated from like compounds, by learned potentials and a fit to DFT's volumes"}, "ground_state": {"method": "r²SCAN", "program": "dft", "energy_above_hull_meV_per_atom": 13, "magnetic_order": "ferromagnetic", "kind_of_order_is_decided_in_this_method": false}, "notes_on_the_results": {"notes": ["Spin–orbit coupling, which is left out, takes much of r²SCAN's gap, so the real masses may be far from these, and even several times lighter.", "Holes, whose edge lies at the zone-boundary point k = (0.5, 0.5, −0.5): 77 mₑ at 2° from c, 570 at 2° from the normal to the bc plane and 930 along b, with a harmonic mean of 190. Their density-of-states mass, that of one band with both spins which would hold as many carriers as all their valleys do, is 41.0 mₑ. At the edge's own wavevector, the next band of its spin lies 0.02 eV lower. Among the states within 0.1 eV of the edge, that vertical distance falls to zero. The other spin's edge lies about 6.35 eV lower.", "The gap of these bands, 1.24 eV, is well under HSE06's, 2.83, so their edges may be other states than the real ones, or have other shapes.", "The remaining notes are on the crystal's structure and ground state.", "The magnetic order is undecided, since the lowest states are too close to rank with confidence.", "The gap depends on the order: in r²SCAN and on the same k-points, another state, with opposed spins and no net moment, has a gap that is 0.12 eV wider."], "on_the_method": {"known_error": "We have no test on magnets or on bands as narrow as its holes', whose masses depend strongly on the functional, and whose real carriers often hop as small polarons."}}, "run_times": {"this_property": ["r²SCAN single point with band energies, 5 runs (11 atoms, 336 k-points, spin-polarised): from 22 s (bands at 131 k-points) to 60 s (bands at 320 k-points) on 16 vCPUs, summing to 3.4 min.", "BoltzTraP2, band interpolation and Boltzmann transport (11 atoms, 9 bands, 308 irreducible k-points): 7 s on 4 vCPUs (AMD EPYC).", "Together these used 54 vCPU-minutes."]}}